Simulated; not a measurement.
{"formula": "YBi(PO4)2", "space_group": "I-4m2", "property": "piezoelectric response", "method": {"name": "r²SCAN, from the Berry phases and stresses of strained cells, the Born charges and the vibrations at Γ, at 0 K", "program": "dft", "known_error": "In our tests of r²SCAN on three crystals like wurtzite, d₃₃ was 2 to 20% from the measured one, and a soft crystal's coefficients, or those whose electrons' and atoms' parts largely cancel, can be much further off."}, "notes": ["The coefficients are the independent ones of one domain, in Voigt's notation, with x along a and y in the plane of a and b. e is for a held strain, and d for a free crystal. Both change sign in the inverted crystal.", "The values leave out spin–orbit coupling.", "The remaining notes are on the crystal's structure and ground state.", "With spin–orbit coupling a gap in r²SCAN is usually too narrow, so it needn't be nearer the real one than the gap without."], "values": {"largest_longitudinal_e_C_per_m2": 0.6, "largest_longitudinal_d_pC_per_N": 4.5, "largest_shear_d_pC_per_N": 8.9, "size_of_hydrostatic_d_pC_per_N": 0.0, "largest_longitudinal_g_mV_m_per_N": 34.6, "largest_thickness_coupling_k2_percent": 1.2, "largest_shear_thickness_coupling_k2_percent": 3.5, "largest_clamped_film_e31f_C_per_m2": 0.68, "largest_harvesting_figure_GPa": 3.8, "e_C_per_m2": {"e15": 0.48, "e31": 0.61}, "d_pC_per_N": {"d15": 8.9, "d31": 2.9}, "elastic_constants_GPa": {"C11": 242, "C12": 35.3, "C13": 97.7, "C33": 358, "C44": 54.2, "C66": 10.8}}, "structure": {"cell": {"a": 7.015, "c": 6.11}, "sites": [["Y", "2a", 0, 0, 0], ["Bi", "2c", 0, 0.5, 0.25], ["P", "2b", 0, 0, 0.5], ["P", "2d", 0, 0.5, 0.75], ["O", "8i", 0.1696, 0, 0.6606], ["O", "8i", 0.3247, 0, 0.0966]], "relaxed_in": "r²SCAN", "starting_structure": "a calculated one, made by putting other elements into a structure from the Materials Project or the Crystallography Open Database and relaxing it with the learned potential PET-OMat"}, "ground_state": {"method": "r²SCAN", "program": "dft", "energy_above_hull_meV_per_atom": 22, "magnetic_order": "none"}, "notes_on_the_results": {"notes": ["The longitudinal e is largest in size along (x, y, z) = (0.82, 0.00, 0.58), at +0.60 C/m². Of that, +0.04 comes from the electrons with the atoms held, and +0.56 from the atoms' shifts.", "A plate's most nearly longitudinal thickness vibration has a coupling k² of up to 1.2%, with the plate's normal along (x, y, z) = (0.85, 0.00, 0.53). Along it, the static permittivity with the cell held is 14.3, and the stiffness against stretching is 237 GPa. A shear thickness vibration's k² is up to 3.5%, with the normal along a. Its motion is along (x, y, z) = (0.00, 0.00, 1.00), with an e of 0.48 C/m² in size and a stiffness at zero field of 54.2 GPa. The static permittivity along that normal is 13.4.", "In a film that its substrate holds in the plane, the transverse coefficient e₃₁,f, which is the charge on its faces for a stretch in the plane, is up to 0.68 C/m² in size, with the film's normal along (x, y, z) = (0.92, 0.00, 0.39). With that normal, e₃₁,f is −0.68 C/m² for a stretch along (x, y, z) = (−0.39, 0.00, 0.92), against −0.40 for one across that. Of the −0.68, +0.02 comes from the electrons with the atoms held, and −0.70 from the atoms' shifts, to which the vibration at 961 cm⁻¹ (56% O and 44% P, by kinetic energy) gives −0.47. The harvesting figure e₃₁,f²/ε is up to 3.8 GPa, with the normal along (x, y, z) = (0.92, 0.00, 0.39), where the film's relative permittivity is 14.0.", "In size, the largest longitudinal d is 4.5 pC/N, along (x, y, z) = (0.82, 0.00, 0.58). The largest voltage coefficient g of a plate with electrodes on its faces, which is d over the free crystal's permittivity, both along its normal, is 34.6 mV m/N, along (x, y, z) = (0.83, 0.00, 0.55). The largest shear coefficient of any cut is 8.9 pC/N in size, with the field along a, and the shear in a plane that contains the field. The crystal isn't polar, so an equal pressure on all sides gives no polarisation.", "The remaining notes are on the crystal's structure and ground state.", "Without spin–orbit coupling, a wide gap in r²SCAN of an oxide of Bi is typically within about 10% of the measured edge of absorption."]}, "run_times": {"this_property": ["r²SCAN DFPT Γ-point phonons, permittivity and Born charges with their ground state (12 atoms, 4×4×4 k-mesh, further k-points of its own for the field's response): 21 s on 16 vCPUs (AMD EPYC).", "r²SCAN single point with Berry-phase polarisation, 5 runs (12 atoms, 5×5×5 k-mesh): 11 to 30 s each on 4 vCPUs (Intel Xeon), summing to 90 s.", "Together these used 12 vCPU-minutes."]}}